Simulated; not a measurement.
{"formula": "TlPbI3", "space_group": "Cmcm", "property": "the band gap in LAK, TASK, mTASK or HLE17, semilocal stand-ins for a hybrid", "method": {"name": "a meta-GGA made for gaps, starting from the crystal as relaxed in r²SCAN+rVV10", "program": "VASP 6.6.1", "settings": {"functional": "mTASK"}, "run_in": "mTASK", "in_general": "Each meta-GGA is self-consistent on the ground state's structure and magnetic order, without spin–orbit coupling. In our tests against measured gaps, mean errors for s–p semiconductors and wide-gap insulators were: TASK +0.1 and −0.5 eV, mTASK +0.4 and +0.5, LAK −0.2 and −2.4, HLE17 −0.3 and −1.7, and r²SCAN −0.6 and −2.5. All were low for oxides with empty d shells, and TASK averaged −0.7 in oxides and fluorides. VASP gives the levels, and our own scripts find the band edges. Any check in GPAW calls Libxc through a wrapper of our own for LAK and HLE17, and makes some of its PAW files afresh.", "caveats": ["With Tl, Pb or Bi, mTASK's gaps lay 1.0 eV over the measured ones on average in our six tests, partly for want of spin–orbit coupling."]}, "notes": ["With Tl, Pb or Bi, mTASK's gaps lay 1.0 eV over the measured ones on average in our six tests, partly for want of spin–orbit coupling."], "structure": {"cell": {"a": 4.617, "b": 14.915, "c": 11.796}, "sites": [["Tl", "4c", 0, 0.2473, 0.25], ["Pb", "4a", 0, 0, 0], ["I", "4c", 0, 0.919, 0.25], ["I", "8f", 0, 0.356, 0.5583]], "relaxed_in": "r²SCAN+rVV10", "starting_structure": "a measured one from the Crystallography Open Database"}, "values": {"band_gap_in_mTASK_in_eV": 3.71, "excess_of_the_least_direct_gap_over_the_band_gap_in_mTASK_in_eV": 0.02}, "notes_on_the_results": {"notes": ["Band gap in mTASK, by VASP, on the structure that r²SCAN+rVV10 gave: 3.71 eV, indirect, from a point near k = (0.23, 0, 0) to the zone-boundary point k = (0, 1, 0). The least direct gap is 3.73 eV, at the zone-boundary point k = (0, 1, 0). Here k is in the reciprocal axes of the conventional cell.", "Band gap in r²SCAN+rVV10 itself, by our DFT code in the ground state: 2.44 eV, direct, at the zone-boundary point k = (0, 1, 0)."]}, "run_times": {"this_calculation": ["VASP, mTASK ground state and band-edge search (10 atoms, 24 k-points): 4.4 min on 16 vCPUs (Intel Xeon)."]}}